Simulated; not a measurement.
{"step": "HCOOH* + Cl* → HCOO* + HCl*", "covered_by": "Cl*, 6 in the cell, or 5.6 a nm²", "face": "Rh(211)", "about": "Part of a network of reactions for the thermal atomic layer deposition of Rh on itself. The slab was cut from the crystal at rev-vdW-DF2's lattice (a = 3.811 Å), and is 8.4 Å thick, with its lowest 50% of atoms held. It has (111) terraces three atoms wide, between (100) steps. In rev-vdW-DF2's tests of this slab with Cl, CO and an adatom, a finer k-mesh than the energies' moved an energy of adsorption by up to 0.02 eV (1.3%), a wider cell (where the site was the same) by 0.006 eV (0.4%), and more held layers by 0.03 eV (1.7%), where the percentages are of those energies' mean size. The clean slab has no moment in rev-vdW-DF2, but r²SCAN+rVV10 has a magnetic state that is 2 meV an atom lower, which isn't used.", "method": "Plane-wave PAW DFT in our DFT code. rev-vdW-DF2 made the structures and vibrations, from starts that learned potentials proposed, and r²SCAN+rVV10, optB88-vdW and RPBE are single points on those structures. optB88-vdW is close kin to rev-vdW-DF2, so their agreement shows little. RPBE has no dispersion, so it binds large fragments too weakly, to the slab and to each other. A star marks what is adsorbed. Energies are electronic, with no zero-point energy unless they say so. PET-MAD ran with D3 dispersion. The slab is Rh72, with its lowest 36 atoms held, in a cell of 1.07 nm² by 25 Å, with a dipole correction. Its k-mesh is 2×2 shifted for structures and 3×3 for energies, which are extrapolated from a Gaussian smearing of 0.2 eV. Each energy had a search for lower electronic states. rev-vdW-DF2's also tested for a magnet, and the other methods have spin only where it found one. In a bond or a structure the slab's atoms are marked (s) and the layer's (l), and z is from the slab's highest atom under the layer alone. Atoms count as bonded within 1.22 times the sum of their covalent radii plus 0.1 Å, and hollows of different stacking aren't told apart. Wavenumbers are with the slab held still, so by the reduced mass the stretch of a bond to one of its atoms is too low, by up to about half where that atom is much the lighter. The layer is held still too, so the stretch of a heavy atom's bond to one of its light atoms can be several times too low. The layer's copies are spectators, and whatever the equation names is added to them. Every structure has that same count, which stay whole on the slab but are arranged anew, and its energy is taken against the layer alone, as its own search arranged it, which needn't be the lowest way. What is added can squeeze the spectators into the rest of a small cell, which can cost more than on a wide face at this coverage. Only a metal atom that is added, bare or in a complex, may bond to spectators, and not if one of its ligands is their like. Any other bond to one counts as another species, and so as another step. Whether such a layer would form, or last at a process's temperature, isn't tested here. Each reactant and product is at its lowest found, in a cell of its own with the whole layer.", "the_layer_alone_in_rev-vdW-DF2": {"copies_by_their_bonds": {"Cl to 3 Rh": 3, "Cl to 2 Rh": 3}}, "search": "The learned potential PET-MAD began 18 scans and 40 guesses with the bonds half made, tried tops in 96 further arrangements of the spectators, and refined the lowest. DFT tried 3 of its lowest paths, and a lower one may exist. Moves between sites, of the spectators too, are taken to be faster than the step.", "known_errors": ["Against 15 barriers of small molecules on Ru, Rh, Ir and NiAl, derived from measurements (three are those of functionals that match molecular beams, one of them RPBE), the mean absolute error was 0.41 eV (46% of the mean size) in rev-vdW-DF2, 0.50 (55%) in r²SCAN+rVV10, 0.35 (39%) in optB88-vdW and 0.16 (18%) in RPBE. On average rev-vdW-DF2 put the 7 from the gas 0.56 eV (77%) too low, the 5 splittings on the surface 0.29 eV (31%) too low and the 3 recombinations 0.28 eV (22%) too high. In rev-vdW-DF2, 29 differences between them of over 0.2 eV (0.87 on average) were 58% off, and 86% had the right sign. So rev-vdW-DF2 missed our pass mark (0.2 eV and 25%, with differences under 50% off and 85% right in sign). RPBE met it. Trends between faces are barely tested. No measured case had a halogen, a precursor or a large ligand, or was on Mo or a silicide.", "That check is of clean faces. Among spectators only two values were checked, water's binding among O on Ru and CO's barrier to burning among O on Rh (with 0.44 of a layer, against the measured 0.5), and the mean absolute error was 0.18 eV (20% of the mean size) in rev-vdW-DF2, 0.33 (37%) in r²SCAN+rVV10, 0.18 (21%) in optB88-vdW and 0.27 (30%) in RPBE. These are too few for a pass.", "A lower arrangement may exist. A fragment that is no step's reactant has seldom had such a start.", "Of 161 random states and tops on covered faces, a search twice as long from another seed found one lower by over 0.1 eV for 29 (18%), by 1.12 eV at most, and only a higher one for 25. It found one for 1 of the 2 that had none.", "In 14 random cases with no spin in the narrower cells, VASP's r²SCAN+rVV10 gave the saddles' heights over their two ends within 0.008 eV of this program's on average (1.0% of their mean size), and 0.04 eV at worst."], "outcome": "The top is a saddle that was converged on DFT's forces, with a negative curvature along its mode. DFT relaxations from its two sides gave the structures before and after it. Those could stop at 0.05 eV/Å, so either may be a shelf and no true minimum.", "top_above_the_reactants_eV": {"covered": {"rev-vdW-DF2": 0.55, "r²SCAN+rVV10": 0.59, "optB88-vdW": 0.45, "RPBE": 0.7, "range": "0.25 eV, 44% of their mean size (0.14 eV without RPBE)"}, "clean": {"r²SCAN+rVV10": 0.92, "optB88-vdW": 0.85, "RPBE": 1.0}}, "top_above_the_products_eV": {"covered": {"rev-vdW-DF2": 0.17, "r²SCAN+rVV10": 0.26, "optB88-vdW": 0.08, "RPBE": 0.09, "range": "0.18 eV, 120% of their mean size (0.18 eV without RPBE)"}}, "reaction_energy_eV": {"covered": {"rev-vdW-DF2": 0.37, "r²SCAN+rVV10": 0.33, "optB88-vdW": 0.36, "RPBE": 0.6, "range": "0.27 eV, 65% of their mean size (0.04 eV without RPBE)", "signs": "agree"}}, "rise_of_the_top_from_the_clean_face_eV": {"optB88-vdW": 0.96, "RPBE": 1.53, "signs": "agree"}, "rates": {"about": "By transition-state theory, at kT/h over the highest in free energy of the top and the two sides, with no tunnelling, diffusion or count of equivalent paths. Where two fragments meet, a constant is per site, and is to be multiplied by both coverages. The adsorbate's atoms vibrate harmonically on a rigid slab, with imaginary modes and those under 50 cm⁻¹ raised to that, which understates the entropy of what is loosely bound. They leave out the layer's own vibrations and the entropy of its arrangements.", "°C": [200, 300, 400], "forward": {"rev-vdW-DF2_zero_point_change_to_the_top_eV": -0.09, "rev-vdW-DF2_prefactor_over_the_top_at_300_°C_per_s": "4.2e+11", "log10_rate_constant_per_s": {"rev-vdW-DF2": [6.8, 7.6, 8.2], "r²SCAN+rVV10": [6.3, 7.2, 7.9], "optB88-vdW": [7.8, 8.5, 9.0], "RPBE": [5.2, 6.3, 7.1], "range": [2.6, 2.2, 1.9], "range_without_RPBE": [1.5, 1.3, 1.1]}}, "backward": {"rev-vdW-DF2_zero_point_change_to_the_top_eV": 0.0, "rev-vdW-DF2_prefactor_over_the_top_at_300_°C_per_s": "1.3e+12", "log10_rate_constant_per_s": {"rev-vdW-DF2": [10.3, 10.6, 10.8], "r²SCAN+rVV10": [9.3, 9.8, 10.2], "optB88-vdW": [11.2, 11.4, 11.5], "RPBE": [11.1, 11.3, 11.4], "range": [1.9, 1.6, 1.3], "range_without_RPBE": [1.9, 1.6, 1.3]}}}, "in_rev-vdW-DF2": {"apart": {"HCOOH*": "O to 1 Rh", "Cl*": "Cl to 2 Rh", "HCl*": "Cl to 1 Rh", "HCOO*": "O to 1 Rh (×2)"}, "along_the_path": {"before": {"eV_against_the_top_on_the_structures_mesh": -0.34, "parting_O4–H5_Å": 1.02, "forming_H5–Cl6_Å": 2.0, "bonded": "O to 1 Rh (×2); Cl to 1 Rh"}, "top": {"eV_against_the_top_on_the_structures_mesh": 0.0, "parting_O4–H5_Å": 2.41, "forming_H5–Cl6_Å": 1.34, "bonded": "O to 1 Rh (×2); Cl to 1 Rh"}, "after": {"eV_against_the_top_on_the_structures_mesh": -0.06, "parting_O4–H5_Å": 2.72, "forming_H5–Cl6_Å": 1.43, "bonded": "O to 1 Rh (×2); Cl to 1 Rh"}}, "at_the_top": {"bonds_to_the_slab_Å": {"O1–Rh(s)": [2.08], "O4–Rh(s)": [2.1], "Cl6–Rh(s)": [2.5]}, "own_bonds_Å": {"O1–C2": 1.26, "C2–H3": 1.11, "C2–O4": 1.27, "H5–Cl6": 1.34}, "bader_charge_e": -0.4, "bader_charges_e": {"O1": -1.07, "C2": 1.58, "H3": 0.1, "O4": -1.09, "H5": 0.35, "Cl6": -0.26}, "work_function_eV": {"the_layer_alone": 5.68, "with_it": 5.57}, "wavenumbers_cm-1": "86 98 129 145 150 163 283 325 327 355 610 747 957 1300 1317 1486 2302 2958", "to_the_nearest_spectators_Å": ["H5–Cl(l) 2.26", "O4–Cl(l) 3.16", "C2–Cl(l) 3.41"], "structure_Å": "O1 0.00 0.00 1.25; C2 -1.02 0.54 1.78; H3 -1.21 0.29 2.84; O4 -1.84 1.33 1.23; H5 -4.14 1.87 1.71; Cl6 -4.29 3.19 1.66; Rh(s) 0.44 0.34 -0.74; Rh(s) -1.63 2.01 -0.74; Rh(s) -3.76 3.73 -0.73; Cl(l) -4.44 -0.36 1.97; Cl(l) -0.32 4.02 1.93; Cl(l) -1.83 -2.77 1.85"}}, "doubts": ["Some of these results are doubtful; see the notes after them."], "notes_on_the_results": {"doubts": ["On a rigid slab the saddle has no imaginary mode, so its lowest one is left out of the rates."]}, "run_times": ["a search for a fragment's layers with the learned potential PET-MAD (90 atoms): 3,252 s on 16 vCPUs (AMD EPYC).", "anneals by molecular dynamics, and relaxations with a learned potential, and not DFT (78 atoms): 102 s on one shared H100.", "relaxations with a learned potential, and not DFT (78 atoms): 1 s on one shared H100.", "rev-vdW-DF2 relaxation of a slab in our DFT code, 4 runs (78 atoms): 85 to 139 s each on 16 vCPUs (AMD EPYC).", "rev-vdW-DF2 single point on a slab in our DFT code, with a search for lower electronic states, 3 runs (78 to 84 atoms): 26 to 456 s each on 16 vCPUs (AMD EPYC, Intel Xeon).", "a search for a fragment's poses with the learned potential PET-MAD (77 atoms): 394 s on 16 vCPUs (AMD EPYC).", "a search for a step's saddles with the learned potential PET-MAD, 2 runs (78 to 84 atoms): 1,769 to 4,109 s each on 16 vCPUs (AMD EPYC, Intel Xeon).", "a search for a fragment's poses among spectators with the learned potential PET-MAD (83 atoms): 452 s on 16 vCPUs (Intel Xeon).", "rev-vdW-DF2 search for a saddle and its ends in our DFT code, with the learned potential PET-MAD choosing the steps (84 atoms): 803 s on 16 vCPUs (AMD EPYC).", "r²SCAN+rVV10 single point on a slab in our DFT code, with a search for lower electronic states, 2 runs (78 to 84 atoms): 249 to 268 s each on 16 vCPUs (AMD EPYC).", "optB88-vdW single point on a slab in our DFT code, with a search for lower electronic states, 2 runs (78 to 84 atoms): 74 to 165 s each on 16 vCPUs (AMD EPYC, Intel Xeon).", "RPBE single point on a slab in our DFT code, with a search for lower electronic states, 2 runs (78 to 84 atoms): 60 to 99 s each on 16 vCPUs (AMD EPYC, Intel Xeon).", "rev-vdW-DF2 force constants of an adsorbate by finite differences in our DFT code (84 atoms): 1,202 s on 16 vCPUs (Intel Xeon)."]}